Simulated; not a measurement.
{"formula": "Pd2HfSb", "space_group": "P4/mmm", "property": "relaxed structure and formation energy", "method": {"name": "r²SCAN", "program": "dft", "known_error": "On compounds other than oxides and halides in our tests, it missed measured formation enthalpies by 0.06 eV per atom and volumes by 1.6% on average. Its competing phases and elements may have used any of our builds. Put on one zero, their energies agreed within 0.13 meV per atom in nine of ten, but about one magnetic run in fifty ended in another state."}, "notes": ["A learned potential took the relaxation's first steps, and DFT finished it. No distortion of lower symmetry was looked for, except any that an order of spins or orbitals brings, so the crystal may be unstable against one.", "The values with spin–orbit coupling rest on a further run, with no atom moved. All the others leave it out.", "The hull is built from a list of measured and predicted phases of these elements, in the same method. Most of those were relaxed by a learned potential and then loosely by DFT, which in a few left the potential's cell as it was.", "In our tests the cohesive energies of 22 transition metals missed by 0.4 eV per atom on average, and a compound carries its elements' errors in proportion.", "The states at the Fermi level are averaged over about 0.1 eV.", "The formation energy is relative to fcc Pd (ferromagnetic in r²SCAN, unlike the real metal; the moments lower that metal by about 10 meV per Pd atom), hcp Hf and rhombohedral Sb."], "values": {"formation_energy_eV_per_atom": -0.622, "energy_above_hull_meV_per_atom": 155, "cohesive_energy_eV_per_atom": 4.9, "band_gap_eV": 0.0, "states_at_fermi_level_per_eV_per_atom": 0.3, "unenhanced_sommerfeld_coefficient_mJ_per_K2_per_mol_of_atoms": 0.7, "density_g_per_cm3": 11.43, "volume_Å3_per_atom": 18.64, "magnetic_order": "none", "formation_energy_with_spin_orbit_eV_per_atom": -0.619, "band_gap_with_spin_orbit_eV": 0.0, "states_at_fermi_level_with_spin_orbit_per_eV_per_atom": 0.28, "dimensions_of_bonding": 3, "is_polar": false, "nearest_neighbours_Å": {"Pd–Pd": 2.71, "Pd–Hf": 2.86, "Hf–Sb": 2.95}, "neighbours": {"Pd": "2 Pd at 2.71 and 3.18 Å, 4 Hf at 2.86 Å and 4 Sb at 2.98 Å", "Hf": "8 Pd at 2.86 Å, 2 Sb at 2.95 Å and 4 Hf at 3.56 Å", "Sb": "2 Hf at 2.95 Å and 8 Pd at 2.98 Å"}, "shortest_distances_of_other_pairs_Å": {"Sb–Sb": 3.56}, "lowest_mixture_of_other_formulas": [{"formula": "Hf3Pd4Sb4", "space_group": "I-42m", "share_of_atoms": 0.611, "formation_energy_eV_per_atom": -0.753, "structure_is_from": "OQMD"}, {"formula": "HfPd3", "space_group": "P6_3/mmc", "share_of_atoms": 0.333, "formation_energy_eV_per_atom": -0.881, "structure_is_from": "the Materials Project"}, {"formula": "PdSb", "space_group": "P6_3/mmc", "share_of_atoms": 0.056, "formation_energy_eV_per_atom": -0.429, "structure_is_from": "the Materials Project"}], "energy_above_that_mixture_meV_per_atom": 155}, "structure": {"cell": {"a": 3.557, "c": 5.894}, "sites": [["Pd", "2g", 0, 0, 0.23], ["Hf", "1c", 0.5, 0.5, 0], ["Sb", "1d", 0.5, 0.5, 0.5]], "relaxed_in": "r²SCAN", "before_relaxation": {"source": "a calculated one from the Alexandria database", "space_group": "P4/mmm", "cell": {"a": 3.563, "c": 5.958}, "sites": [["Pd", "2g", 0, 0, 0.2299], ["Hf", "1c", 0.5, 0.5, 0], ["Sb", "1d", 0.5, 0.5, 0.5]]}}, "notes_on_the_results": {"notes": ["Another structure of this formula, one built by analogy with a form of Ni₂HfSb, in space group P6_3/mmc, lies 25 meV per atom below the crystal. That structure has a formation energy of −0.647 eV per atom and 18.5 Å³ per atom, and is listed with 8 atoms in its primitive cell. On its own mesh of k-points, that structure's gap is zero in r²SCAN.", "No lower state came from starting with parallel spins."]}, "run_times": {"relaxation_and_ground_state": ["The learned potential PET-MAD, first guess at the structure, which DFT may not use (4 atoms): 8 s on 4 vCPUs (AMD EPYC).", "r²SCAN single point, 4 runs (4 atoms): from 8 s (392 k-points, light settings) to 15 s (392 k-points, spin-polarised, light settings) on 4 vCPUs (Intel Xeon), summing to 47 s.", "r²SCAN relaxation (4 atoms, 512 k-points, 5 steps): 19 s on 4 vCPUs (Intel Xeon).", "r²SCAN relaxation (4 atoms, 2,704 k-points, 5 steps): 16 s on 16 vCPUs (Intel Xeon).", "r²SCAN single point with band energies (4 atoms, 576 k-points, bands at 260 k-points): 27 s on 4 vCPUs (Intel Xeon).", "r²SCAN single point with density of states (4 atoms, 2,000 k-points): 32 s on 4 vCPUs (Intel Xeon).", "r²SCAN+SOC single point with density of states (4 atoms, 2,000 k-points): 21 s on 16 vCPUs (Intel Xeon).", "Together these used 19 vCPU-minutes."]}}